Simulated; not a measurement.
{"formula": "CuI", "space_group": "F-43m", "property": "relaxed structure and ground state", "method": {"name": "vdW-DF2", "program": "VASP 6.6.1", "in_general": "The crystal is relaxed with density functional theory in VASP, a plane-wave PAW code, using vdW-DF2, a nonlocal van der Waals functional, with spin. DFT starts from a learned potential's guess (PET-MAD or PET-OMat) where that lies near the starting structure, and from the starting structure too where the guess goes far. A few collinear magnetic orders are tried wherever a moment survives, and the relaxation keeps the starting symmetry unless such an order lowers it. All this is at 0 K, for perfectly ordered crystals, without zero-point energy, spin–orbit coupling or a Hubbard U. VASP gives the energies, forces and stresses, and our own optimiser moves the atoms and the cell, with the stress corrected for the finite cutoff.", "caveats": ["Spin–orbit coupling, which is left out, may narrow this gap. In our tests on 207 iodides, pooled over methods from PBE and r²SCAN to hybrids and G₀W₀, it took 0.2 eV off the gap in the median, and up to 0.5."]}, "values": {"volume_Å3_per_atom": 31.41, "density_g_per_cm3": 5.03, "formation_energy_eV_per_atom": -0.23, "band_gap_eV": 0.75, "least_direct_gap_eV": 0.75, "magnetic_order": "none"}, "structure": {"cell": {"a": 6.31}, "sites": [["Cu", "4a", 0, 0, 0], ["I", "4c", 0.25, 0.25, 0.25]], "relaxed_in": "vdW-DF2", "starting_structure": "a measured one from the Crystallography Open Database", "before_relaxation": {"space_group": "F-43m", "cell": {"a": 6.054}, "sites": [["Cu", "4a", 0, 0, 0], ["I", "4c", 0.25, 0.25, 0.25]]}}, "measured": ["Measured at an unlisted temperature: a = 6.054 Å (Hull and Keen, Physical Review B, 1994; COD 9013920). The relaxed volume is 13.2% larger."], "notes_on_the_results": {"notes": ["Relaxed CuI: space group F-43m, 2 atoms in the primitive cell, 31.41 Å³ per atom, 5.03 g/cm³", "Neighbours: Cu has 4 I at 2.73 Å [CuI₄ tetrahedron]. I has 4 Cu at 2.73 Å.", "Formation energy: −0.230 eV per atom, from fcc Cu (space group Fm-3m) and solid I₂ (space group Cmce).", "Magnetism: no moments. No lower state came from starting with parallel or opposed spins.", "Band gap (vdW-DF2): 0.75 eV, direct, at Γ. Spin–orbit coupling, which is left out, may narrow this gap. In our tests on 207 iodides, pooled over methods from PBE and r²SCAN to hybrids and G₀W₀, it took 0.2 eV off the gap in the median, and up to 0.5."]}, "run_times": {"this_calculation": ["VASP, vdW-DF2 single point, 6 runs: from 7 s (2 atoms, 5×5×5 k-mesh, light settings) to 29 s (4 atoms, 64 k-points, spin-polarised, light settings) on 16 vCPUs (AMD EPYC), summing to 80 s.", "The learned potential PET-OMat, finite-difference Hessian to precondition DFT's relaxation (2 atoms): 10 s on 4 vCPUs (AMD EPYC).", "VASP, vdW-DF2 relaxation (2 atoms, 6×6×6 k-mesh, 4 steps): 27 s on 16 vCPUs (AMD EPYC).", "VASP, vdW-DF2 single point with band energies (2 atoms, 7×7×7 k-mesh, bands at 74 k-points): 20 s on 16 vCPUs (AMD EPYC).", "Together these used 35 vCPU-minutes."]}}